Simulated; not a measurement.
{"formula": "BeGeN2", "space_group": "I-42d", "property": "point defect", "of": {"defect": "Be vacancy"}, "method": {"name": "HSE06 supercell at one k-point, with the atoms held where r²SCAN left them after a search in PBEsol, and corrected for its size", "program": "VASP 6.6.1, with our DFT code for the band gap and the permittivities, and pydefect 0.10.1 for the correction", "known_error": "This sort of defect wasn't checked systematically, but donors' levels deeper than 0.1 eV were 0.3 eV from measured ones on average, and anion vacancies' 0.5 eV; it binds localised holes less deeply than our study in r²SCAN, by up to 2 eV in the widest gaps."}, "notes": ["Charges from +4 to −2 were calculated, in a supercell of 96 atoms whose images lie 9.8 Å apart. There, at one mean-value k-point, away from Γ, VASP relaxed 34 defect structures with PBEsol, and then, with r²SCAN, the best at each charge that the defect held. A relaxation stops, often at its first step in the second functional, once it is predicted to gain under 4 meV more in the first or 8 meV in the second, and that gain is counted. One that runs out of steps may have up to 50 meV left. The size correction (after Kumagai and Oba) uses a static permittivity of 8.9 to 9.5 by axis.", "The remaining notes are on the crystal's structure and ground state.", "The gap in r²SCAN is typically 20 to 30% too narrow, by our tests."], "caution": "Some of these results are doubtful; see the notes after them.", "values": {"host_band_gap_eV": 4.46, "stable_charges": [3, 2, 1, 0, -1, -2], "transition_levels": [{"charges": "+3/+2", "above_valence_band_eV": 0.01, "below_conduction_band_eV": 4.45}, {"charges": "+2/+1", "above_valence_band_eV": 0.93, "below_conduction_band_eV": 3.53}, {"charges": "+1/0", "above_valence_band_eV": 0.99, "below_conduction_band_eV": 3.47}, {"charges": "0/-1", "above_valence_band_eV": 1.14, "below_conduction_band_eV": 3.32}, {"charges": "-1/-2", "above_valence_band_eV": 1.82, "below_conduction_band_eV": 2.64}]}, "structure": {"cell": {"a": 4.177, "c": 8.429}, "sites": [["Be", "4a", 0, 0, 0], ["Ge", "4b", 0, 0, 0.5], ["N", "8d", 0.2321, 0.25, 0.125]], "relaxed_in": "r²SCAN", "starting_structure": "a calculated one from the Alexandria database"}, "ground_state": {"method": "r²SCAN", "program": "our DFT code", "energy_above_hull_meV_per_atom": 0, "magnetic_order": "none"}, "notes_on_the_results": {"notes": ["VASP then ran HSE06 on eight of the defect's structures and on the perfect cell, with the atoms held. Those are the states that were stable in r²SCAN or might become so, and the hybrid hasn't tested any other charge. The valence-band top is the perfect cell's highest level, moved by r²SCAN's step from its k-point to the true top, and the gap of 4.5 eV is HSE06's by our DFT code.", "As the Fermi level rises through the gap, the defect's charge goes from +3 to +2, then +1, then 0, then −1, then −2. (+3/+2) lies 0.01 eV above the valence-band top and 4.45 eV below the conduction-band bottom. (+2/+1) lies 0.93 eV above the valence-band top and 3.53 eV below the conduction-band bottom. (+1/0) lies 0.99 eV above the valence-band top and 3.47 eV below the conduction-band bottom. (0/−1) lies 1.14 eV above the valence-band top and 3.32 eV below the conduction-band bottom. (−1/−2) lies 1.82 eV above the valence-band top and 2.64 eV below the conduction-band bottom.", "Counting from the valence-band top, the study from r²SCAN's energies, in the same gap, has (+3/+2) at 0.15 eV; (+2/+1) at 0.44 eV; (+1/0) at 1.01 eV; (0/−1) unsettled at 1.32 eV; (−1/−2) at 2.05 eV. That study's energy at a charge of −1 isn't plain r²SCAN's, whose self-interaction tends to spread a carrier. The trapped hole's energy is taken from its orbital, as calculated in the same structure without that carrier.", "At a charge of −2, its 4 nearest N (at first 1.77 Å away) move about 0.15 Å outwards. At a charge of −1, with one unpaired electron and 67% of the atoms' spin on one N, its 4 nearest N (at first 1.77 Å away) move about 0.15 Å outwards. At a charge of 0, with two unpaired electrons and 71% of the atoms' spin on three N, its 4 nearest N (at first 1.77 Å away) move about 0.15 Å outwards. At a charge of +1, with three unpaired electrons and 77% of the atoms' spin on four N, its 4 nearest N (at first 1.77 Å away) move about 0.2 Å outwards. At a charge of +2, one N atom nearby moves 1.9 Å, into the empty site, and then has 3 N at 1.52 to 1.56 Å.", "At a charge of 0, HSE06 leaves a force of 1.0 eV/Å, net of any in the perfect cell, on an atom, so that state might gain up to some tenths of an eV by relaxing. With self-interaction taken out, the study in r²SCAN traps a hole 2.05 eV from the valence-band top, at a charge of −1. Methods can differ by half an eV or more on such a carrier, even on one structure.", "At a charge of 0 or above, the vacancy's holes can bond the anions around it in many ways. So further starting structures brought those anions together, or moved one towards the empty site. The most promising new structures, if any, were also relaxed in r²SCAN, and count where it finds them clearly lower. A still lower one isn't ruled out. That near the valence-band top, and at so high a charge, (+3/+2) may not lie in the gap at all, given the error of the correction for the cell's size.", "Each charge's spin was chosen at a k-point that splits degenerate levels, and in PBEsol unless another came close there, so a higher one may be the true one. At a charge of +2 it has in effect become N on Be's site beside a vacancy of N. No barrier to that change was calculated, so a plain vacancy may persist, with other levels. Only the nearest neighbours are listed, so longer bonds may be left out.", "The charges +1 and 0 are stable by 0.07 eV at most, which is within this method's error, so they may not all be stable. HSE06 often makes so wide a gap too narrow, by a few tenths of an eV or, in the widest, by over 2 eV, so levels may lie further from one edge or both than is given, and one just inside the true gap may be missed.", "Another form of this crystal is 3 meV per atom lower, so this one may be unstable to a distortion that this supercell can't hold."]}, "run_times": {"this_property": ["Our DFT code, r²SCAN single point (8 atoms, 128 k-points): 6 s on 4 vCPUs (AMD EPYC).", "Our DFT code, HSE06 single point with band energies (8 atoms, 75 k-points, bands at 1 k-point): 10 s on 16 vCPUs (AMD EPYC).", "Our DFT code, r²SCAN single point with band energies (8 atoms, 245 k-points, bands at 4 k-points): 4 s on 4 vCPUs (AMD EPYC).", "Our DFT code, r²SCAN DFPT Γ-point phonons, permittivity and Born charges with their ground state (8 atoms, 128 k-points, further k-points of its own for the field's response): 21 s on 4 vCPUs (AMD EPYC).", "pydefect, finite-size charge corrections, 47 runs: 2 to 5 s each on 4 vCPUs (AMD EPYC), summing to 1.7 min.", "Its runs, timed or not, include those on the perfect crystal, and the semilocal search for the defect's structures."]}}